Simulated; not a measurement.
{"formula": "Cu2CdGeTe3Se", "space_group": "Cm", "property": "refractive index and optical absorption", "method": {"name": "r²SCAN+rVV10 by independent particles, moved to HSE06's gap, without excitons, local fields, phonons or spin–orbit coupling", "program": "dft", "known_error": "In our tests on 54 crystals with direct gaps over 1.2 eV, it missed the refractive index measured below the gap by 3% on average, while Abbe numbers were about a quarter too high, and absorption near the edge was often only half the measured."}, "notes": ["The onsets share the error of HSE06's gap. In our tests on 80 compounds of Cu or Ag, HSE06 missed the measured gap by 0.35 eV on average, and was usually too narrow.", "The remaining notes are on the crystal's structure and ground state.", "r²SCAN+rVV10 puts Cu's and Ag's filled d levels too high, so such a compound's gap is typically 0.6 to 1.1 eV too narrow, and can close.", "With spin–orbit coupling a gap in r²SCAN+rVV10 is usually too narrow, so it needn't be nearer the real one than the gap without."], "caution": "Some of these results are doubtful; see the notes after them.", "values": {"refractive_index_at_long_wavelengths": 3.45, "electronic_permittivity": 11.9, "refractive_index_at_589_nm": 3.07, "refractive_index_at_589_nm_by_polarisation": {"at 21° from c": 3.08, "at 15° from a": 3.06, "along b": 3.12}, "birefringence_at_long_wavelengths": 0.236, "birefringence_at_589_nm": 0.055, "abbe_number": null, "onset_of_direct_absorption_at_1_per_μm_eV": 0.78, "onset_above_band_gap_eV": 0.13, "onset_of_direct_absorption_at_10_per_μm_eV": 1.54, "direct_absorption_at_589_nm_per_μm": 31, "efficiency_of_an_ideal_solar_cell_0.5_μm_thick_by_direct_absorption_percent": 19.5}, "structure": {"cell": {"a": 8.552, "b": 8.569, "c": 7.205, "beta": 125.81}, "sites": [["Cu", "4b", 0, 0.2372, 0], ["Cd", "2a", 0.4833, 0, 0.4765], ["Ge", "2a", 0.006, 0, 0.4822], ["Te", "2a", 0.6273, 0, 0.2086], ["Te", "4b", 0.1343, 0.237, 0.7636], ["Se", "2a", 0.0978, 0, 0.2198]], "relaxed_in": "r²SCAN+rVV10", "starting_structure": "a calculated one from the Open Quantum Materials Database"}, "ground_state": {"method": "r²SCAN+rVV10", "program": "dft", "energy_above_hull_meV_per_atom": 25, "magnetic_order": "none"}, "notes_on_the_results": {"notes": ["Every transition is moved up by 0.55 eV, which makes the least direct gap 0.71 eV, as in HSE06. The band gap in HSE06 is 0.65 eV, and without phonons nothing is absorbed between the two.", "The transition across r²SCAN+rVV10's least direct gap, at Γ, is allowed: its Kane energy 2|p|²/m is 1.66 eV, as a mean over polarisations. Another strong transition lies only 0.09 eV higher, and isn't counted.", "Some polarisation reaches 1 per μm at 0.72 eV, and at 0.82 eV all of them do, a spread of 0.10 eV. The first polarisation lies nearly perpendicular to the bc plane and the last along b, 90° apart.", "Up to 8 eV, the mean ε₂, smoothed, has peaks of 11 at 1.9 eV and 11 at 4.4 eV.", "Light of 589 nm lies above the direct gap, so the index there is the real part of a complex one, which we haven't tested and which can change fast with the wavelength. The mean index doesn't rise from 656 nm to 486, where it is 3.70 and 2.82, so it has no Abbe number.", "Sunlight (AM1.5G) offers 61.1 mA/cm² above the band gap of 0.65 eV, of which a film 500 nm thick on a mirror, with no reflection at its front, absorbs 56.8 by direct transitions. With only the radiative loss of a perfect absorber with that gap, a film's efficiency would be 19.5%. That is as uncertain as the absorption near the edge.", "The shift exceeds the gap that it corrects, so the strength of the absorption near the edge is uncertain. If p, d or f levels of Te form a band edge, spin–orbit coupling mixes them, which can shrink the spread between polarisations.", "Spin–orbit coupling, which is left out, narrows the least direct gap by 0.16 eV, and may move the onsets by as much."]}, "run_times": {"this_property": ["HSE06 single point with band energies, 2 runs (8 atoms, 75 k-points): 2.2 min (bands at 5 k-points) and 2.9 min (bands at 3 k-points) on 16 vCPUs (AMD EPYC).", "HSE06 single point (8 atoms, 75 k-points): 88 s on 16 vCPUs (AMD EPYC).", "r²SCAN+rVV10 single point with independent-particle optics, 2 runs (8 atoms, 147 k-points): 56 s (1 k-point for the optics, 11 empty bands) and 24 min (39 empty bands) on 4 vCPUs (AMD EPYC).", "Together these used 3.4 vCPU-hours."]}}